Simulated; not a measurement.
{"formula": "RbLi4Cu3Cl12", "space_group": "Im-3", "property": "a calculation that gave no result", "of": {"calculation": "magnetocrystalline anisotropy", "settings": {"functional": "r2SCAN", "self-consistent": false}}, "method": {"name": "magnetocrystalline anisotropy, for the crystal as relaxed in r²SCAN", "program": "dft"}, "notes": ["The remaining notes are on the crystal's structure and ground state.", "Without a U, r²SCAN can turn an insulating oxide or halide with moments into a metal.", "r²SCAN can give a metal moments that are too large, or that the real one lacks, and can choose the wrong order."], "caution": "The crystal's structure or ground state is in some doubt; see the notes after the results.", "structure": {"cell": {"a": 9.364}, "sites": [["Rb", "2a", 0, 0, 0], ["Li", "8c", 0.25, 0.25, 0.25], ["Cu", "6b", 0, 0.5, 0.5], ["Cl", "24g", 0, 0.1675, 0.3272]], "relaxed_in": "r²SCAN", "starting_structure": "a calculated one from the Alexandria database"}, "ground_state": {"method": "r²SCAN", "program": "dft", "energy_above_hull_meV_per_atom": 44, "magnetic_order": "ferromagnetic", "kind_of_order_is_decided_in_this_method": false}, "notes_on_the_results": {"notes": ["No orbital moments are given, since the spins' response to spin–orbit coupling could not be solved. By its cubic symmetry the crystal has no anisotropy of second order.", "The remaining notes are on the crystal's structure and ground state.", "The magnetic order is undecided, since the lowest states are too close to rank with confidence.", "The ground state's Fermi level lies less than 0.1 eV above a gap of about 0.4 eV, with 2 electrons between them for every 20 atoms, and less than 0.1 eV below a gap of about 0.9 eV, with 1 hole between them for every 20 atoms."]}, "run_times": {"this_calculation": ["r²SCAN single point with force-theorem magnetic anisotropy, stopped by an error (20 atoms, 5×5×5 k-mesh, spin-polarised): 35 s on 16 vCPUs (AMD EPYC)."]}}